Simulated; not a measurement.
{"title": "On δ-ZnCl₂(100), one Zn atom takes 1 NMe₂ in exchange for the surface's halide", "sort": "ligand exchange", "process": "A model of a step in thermal atomic layer etching. Materials and reagents are varied systematically, so this pair needn't be a known or workable etch.", "surface": "δ-ZnCl₂(100). The reacting atom is one of the top Zn atoms, chosen for its low coordination. It starts with 4 Cl as neighbours, of which no Cl is terminal.", "notation": "Each energy is that of its equation's right side less the left, so it's negative where energy is released. What isn't in square brackets is a gas. NMe₂ is dimethylamide.", "series": [{"series": "On chlorides, heavier halides and chlorinated surfaces, a metal atom takes 1 NMe₂ in exchange for the surface's halide", "what_changes": "the surface", "here": "δ-ZnCl₂(100)"}, {"series": "On δ-ZnCl₂(100), one Zn atom takes 1 of an anionic ligand in exchange for the surface's halide", "what_changes": "the ligand", "here": "NMe₂"}, {"series": "On δ-ZnCl₂(100), one Zn atom takes one NMe₂ after another", "what_changes": "their number", "here": 1}], "method": {"slab": "The slab was cut from the crystal, at r²SCAN+rVV10's lattice, as a stoichiometric and nonpolar one whose ending the learned potential PET-MAD chose. Both its sides were relaxed in r²SCAN+rVV10 before its lowest atoms were held. For this record DFT relaxed all but the 25 held atoms of the slab's 72 (Zn₂₄Cl₄₈), in a periodic cell of 14.26 by 14.26 Å at 64° (1.82 nm²) that is 30 Å high.", "dft": "Plane-wave PAW DFT in our DFT code, with a cutoff of 570 eV (around which the plane waves fade out), the Γ point alone, Gaussian smearing of 0.02 eV and a dipole correction. Each gas is one molecule in a box, at the same cutoff. Structures were converged on r²SCAN+rVV10's own forces, to 0.03 eV/Å unless a doubt says otherwise, by our optimiser, in which a learned potential only chooses the next point. Each energy is then a single point with a search for lower electronic states, magnetic ones included. The values in HSE06-D3(BJ), rev-vdW-DF2, RPBE and ωB97M-V are such single points on r²SCAN+rVV10's structures, and not those methods' own minima or saddles. RPBE has no dispersion term, so can put a state that dispersion binds, as it does a large adsorbed molecule, far too high.", "search": "Each changed surface was searched with the potential PET-MAD-S 1.6, learned from r²SCAN without spin, with D3(BJ) added, in 144 to 960 relaxations from random starts, short hot dynamics, ligands placed anew and hops of anions. Only forms in which every ligand is whole and bonded to the reacting atom, and no other metal atom has moved by over 1.6 Å, were counted. Those counts include a deeper search, from new starts and with more moves of anions, for the surface without its Zn atom and 2 Cl. The vacancy was also searched without the limit on moves. Molecules' shapes and spins were searched with the learned potential OrbMol-v2. DFT relaxed the lowest one or few of each, and its own lowest is given. A lower form may exist.", "crystal": "The bulk crystal is ZnCl₂ in the space group Pna2_1, relaxed in r²SCAN+rVV10, with a 4×3×4 mesh of k-points."}, "known_errors": ["This sort missed our check against the temperatures at which chlorosilanes and TiCl₄ begin to etch fluoride powders, which tests only an order. Over 17 cases, the energy of an atom's whole removal from one flat face in r²SCAN+rVV10 put 28 of 38 like pairs (74%) in the measured order, where the mark was 75% and chance gives 50%. Those cases rest on seven slabs, and no other ligand or sort of surface was tested.", "A search with twice the effort and another seed led DFT to a form of one of the changed surfaces over 0.1 eV lower in 11 of 46 repeated cases (by up to 1.33 eV). Those repeats were made without any deeper search. On halides, slabs with 1.5 to 2.1 times the atoms changed 12 cases' energies by 0.076 eV on average (2.1% of their mean size), and by at most 0.22. VASP, on the same structures and where it found the same total moments, changed 26 cases' energies by 0.035 eV on average (1.3% of their mean size), and by at most 0.18. A finer k-mesh changed 24 cases' energies by 0.007 eV on average (0.2% of their mean size), and by at most 0.08.", "With two or more ligands on the atom, one search alone can miss a far lower form. ", "Molecules and crystals passed our check of the changes between like cases, against measured or tabulated enthalpies, which include the vibrations that these energies lack. r²SCAN+rVV10's mean errors, with their shares of the enthalpies' mean size, were 0.17 eV (5%) for 19 sublimations of halides, 0.10 eV (9%) for 13 gaseous dimers and adducts, 0.31 eV (33%) for 9 gas reactions that each exchange two to four F for Cl (half of it from InF₃ alone) and 0.33 eV (35%) for 4 reactions that form gaseous acetylacetonates. In the first two groups its values mostly lie above the enthalpies. On r²SCAN+rVV10's structures the four shares were 4, 8, 50 and 52% in HSE06-D3(BJ); 11, 10, 39 and 46% in rev-vdW-DF2; 43, 42, 41 and 53% in RPBE; 4, 5, 35 and 24% in ωB97M-V.", "Energies are electronic ones, extrapolated to no smearing, with no zero-point, thermal or entropy terms and no spin–orbit coupling. They hold for this slab and coverage, and the slab's size wasn't varied for this case.", "These are differences between minima. No barrier was calculated, nor any decomposition of the ligands, and each gas is the one written molecule, though some would condense or form larger ones."], "values": [{"quantity": "energy to take up the last ligand from its acid", "definition": "[the starting surface] + HNMe₂ → [the surface with 1 NMe₂ on its Zn atom and 1 Cl fewer] + HCl", "eV": {"r²SCAN+rVV10": 0.66, "HSE06-D3(BJ)": 0.71, "rev-vdW-DF2": 0.56, "RPBE": 1.01, "ωB97M-V": 0.6}, "agreement": "The 4 methods with dispersion agree on the sign, and span 0.15 eV, or 23% of r²SCAN+rVV10's value. RPBE, without dispersion, has the same sign as r²SCAN+rVV10."}, {"quantity": "energy for the atom to leave with its ligands", "definition": "[the surface with 1 NMe₂ on its Zn atom and 1 Cl fewer] → [the surface without its Zn atom and 2 Cl] + ZnCl(NMe₂)", "eV": {"r²SCAN+rVV10": 3.19, "HSE06-D3(BJ)": 3.21, "rev-vdW-DF2": 2.82, "RPBE": 1.43, "ωB97M-V": 3.22}, "agreement": "The 4 methods with dispersion agree on the sign, and span 0.40 eV, or 13% of r²SCAN+rVV10's value. RPBE, without dispersion, has the same sign as r²SCAN+rVV10."}, {"quantity": "energy for the atom to leave as its plain halide", "definition": "[the starting surface] → [the surface without its Zn atom and 2 Cl] + ZnCl₂", "eV": {"r²SCAN+rVV10": 2.59, "HSE06-D3(BJ)": 2.62, "rev-vdW-DF2": 2.22, "RPBE": 1.17, "ωB97M-V": 2.52}, "agreement": "The 4 methods with dispersion agree on the sign, and span 0.40 eV, or 15% of r²SCAN+rVV10's value. RPBE, without dispersion, has the same sign as r²SCAN+rVV10."}, {"quantity": "energy of the whole removal from this site", "definition": "[the starting surface] + HNMe₂ → [the surface without its Zn atom and 2 Cl] + ZnCl(NMe₂) + HCl", "eV": {"r²SCAN+rVV10": 3.85, "HSE06-D3(BJ)": 3.92, "rev-vdW-DF2": 3.38, "RPBE": 2.43, "ωB97M-V": 3.81}, "agreement": "The 4 methods with dispersion agree on the sign, and span 0.54 eV, or 14% of r²SCAN+rVV10's value. RPBE, without dispersion, has the same sign as r²SCAN+rVV10."}, {"quantity": "energy of the vacancy's healing", "definition": "[the surface without its Zn atom and 2 Cl] → [the surface without its Zn atom and 2 Cl, with its other metal atoms free to change sites]", "eV": {"r²SCAN+rVV10": -0.78, "HSE06-D3(BJ)": -0.8, "rev-vdW-DF2": -0.72, "RPBE": -0.49, "ωB97M-V": -0.75}, "agreement": "The 4 methods with dispersion agree on the sign, and span 0.08 eV, or 10% of r²SCAN+rVV10's value. RPBE, without dispersion, has the same sign as r²SCAN+rVV10."}, {"quantity": "energy of the whole removal from the bulk crystal", "definition": "[one Zn atom's share of the bulk crystal] + HNMe₂ → ZnCl(NMe₂) + HCl", "eV": {"r²SCAN+rVV10": 2.88, "HSE06-D3(BJ)": 2.92, "rev-vdW-DF2": 2.47, "RPBE": 1.71, "ωB97M-V": 2.86}, "agreement": "The 4 methods with dispersion agree on the sign, and span 0.45 eV, or 16% of r²SCAN+rVV10's value. RPBE, without dispersion, has the same sign as r²SCAN+rVV10."}], "notes": ["The energies of leaving and removal are to the vacancy at the atom's own site. Adding the energy of healing gives them once its neighbours have moved."], "states": {"about": "All of these are r²SCAN+rVV10's, unless a key names another method. An atom's number is its place in the cell, and a bonded neighbour is any atom within about 1.3 times the sum of the covalent radii. A slab's gap and edges are those of the whole thin slab at its k-points, surface states and underside included, so they aren't the material's own. Where a molecule has no bound empty level, its LUMO is a state of its box. The dipole is the whole cell's, and is positive where its positive end is on top. Numbers differ from state to state. Positions are those of the reacting atom, its ligands and their bonded neighbours, or of the atoms around a vacancy, with the vacuum along +z.", "each": [{"state": "the starting surface", "formula": "Zn₂₄Cl₄₈", "bonded_neighbours_Å": {"Zn21": "Cl45 2.27, Cl48 2.27, Cl63 2.29, Cl62 2.31"}, "bonds_that_tie_it_to_the_surface_Å": {"Zn21": [2.27, 2.27, 2.29, 2.31]}, "bader_charges_e": {"Zn21": 1.19}, "gap_eV": {"r²SCAN+rVV10": 3.82, "HSE06-D3(BJ)": 4.74}, "band_edges_from_the_vacuum_eV": {"r²SCAN+rVV10": {"highest_filled": -7.2, "lowest_empty": -3.38}, "HSE06-D3(BJ)": {"highest_filled": -7.83, "lowest_empty": -3.09}}, "dipole_e_Å": 0.49, "positions_Å": "Zn21 11.65 11.70 14.50; Cl45 13.78 12.43 14.23; Cl48 10.77 11.55 12.42; Cl62 10.35 13.33 15.52; Cl63 11.75 9.76 15.71"}, {"state": "the surface with 1 NMe₂ on its Zn atom and 1 Cl fewer", "formula": "Zn₂₄C₂H₆NCl₄₇", "other_starts_relaxed_by_dft_lie_higher_by_eV": [0.14], "bonded_neighbours_Å": {"Zn21": "N72 2.00, Cl48 2.28, Cl45 2.31, Cl62 2.40"}, "bonds_that_tie_it_to_the_surface_Å": {"Zn21": [2.28, 2.31, 2.4]}, "ligands'_bonds_to_metal_atoms_Å": ["NMe₂: N72–Zn11 1.99, N72–Zn21 2.00"], "rise_from_its_starting_place_Å": 0.0, "bader_charges_e": {"Zn21": 1.18, "N72": -1.16, "sum over the ligands": -0.43}, "gap_eV": {"r²SCAN+rVV10": 3.81, "HSE06-D3(BJ)": 4.74}, "band_edges_from_the_vacuum_eV": {"r²SCAN+rVV10": {"highest_filled": -6.83, "lowest_empty": -3.02}, "HSE06-D3(BJ)": {"highest_filled": -7.46, "lowest_empty": -2.73}}, "dipole_e_Å": 0.86, "positions_Å": "Zn11 12.48 8.16 14.55; Zn21 11.77 11.41 14.50; Cl45 13.81 12.43 14.14; Cl48 10.85 11.41 12.41; Cl62 10.43 13.15 15.46; N72 12.14 9.80 15.63; C73 11.09 9.58 16.65; C74 13.41 10.07 16.36; H75 10.96 10.48 17.27; H76 11.36 8.75 17.30; H77 10.14 9.36 16.17; H78 13.34 11.00 16.93; H79 14.24 10.15 15.66; H80 13.63 9.26 17.06"}, {"state": "HNMe₂", "formula": "C₂H₇N", "bonded_neighbours_Å": {"H1": "N2 1.01"}, "bader_charges_e": {"H1": 0.34, "N2": -1.03}}, {"state": "HCl", "formula": "HCl", "bonded_neighbours_Å": {"H1": "Cl2 1.28"}, "bader_charges_e": {"H1": 0.29, "Cl2": -0.29}}, {"state": "the surface without its Zn atom and 2 Cl", "formula": "Zn₂₃Cl₄₆", "other_starts_relaxed_by_dft_lie_higher_by_eV": [0.04, 0.05, 0.1, 0.15, 0.31], "bonded_neighbours_Å": {"Cl47": "Zn15 2.44, Zn20 2.44, Zn19 2.46", "Cl44": "Zn15 2.26, Zn16 2.30", "Zn15": "Cl40 2.25, Cl41 2.26, Cl44 2.26, Cl47 2.44", "Zn19": "Cl57 2.24, Cl51 2.25, Cl55 2.25, Cl47 2.46", "Zn16": "Cl39 2.25, Cl60 2.26, Cl44 2.30, Cl59 2.32", "Zn11": "Cl38 2.26, Cl45 2.29, Cl58 2.29, Cl35 2.30", "Cl60": "Zn16 2.26, Zn9 2.28", "Zn9": "Cl33 2.26, Cl60 2.28, Cl42 2.30, Cl56 2.31"}, "gap_eV": {"r²SCAN+rVV10": 3.77, "HSE06-D3(BJ)": 4.7}, "dipole_e_Å": 0.41, "positions_Å": "Zn9 18.07 11.44 13.93; Zn11 4.97 19.63 13.51; Zn15 12.40 14.30 13.36; Zn16 15.79 14.43 14.36; Zn19 8.75 14.84 13.84; Cl44 13.97 13.02 14.37; Cl47 10.38 13.01 13.81; Cl60 17.35 13.09 15.32"}, {"state": "ZnCl(NMe₂)", "formula": "ZnC₂H₆NCl", "bonded_neighbours_Å": {"Zn1": "N3 1.79, Cl2 2.06"}, "bader_charges_e": {"Zn1": 1.06, "Cl2": -0.58, "N3": -1.2}, "homo_lumo_gap_eV": {"r²SCAN+rVV10": 3.74, "HSE06-D3(BJ)": 4.52}, "positions_Å": "Zn1 8.10 8.80 7.39; Cl2 6.24 9.64 7.14; N3 9.74 8.10 7.49; C4 10.84 8.81 8.11; C5 9.97 6.67 7.42; H6 10.65 9.88 8.13; H7 11.77 8.65 7.55; H8 11.03 8.48 9.14; H9 9.14 6.16 6.94; H10 10.11 6.22 8.42; H11 10.88 6.46 6.84"}, {"state": "ZnCl₂", "formula": "ZnCl₂", "bonded_neighbours_Å": {"Zn1": "Cl3 2.05, Cl2 2.05"}, "bader_charges_e": {"Zn1": 1.09, "Cl3": -0.55}}, {"state": "the surface without its Zn atom and 2 Cl, with its other metal atoms free to change sites", "formula": "Zn₂₃Cl₄₆", "other_starts_relaxed_by_dft_lie_higher_by_eV": [0.44, 0.49], "bonded_neighbours_Å": {"Zn15": "Cl60 2.26, Cl59 2.27, Cl39 2.27, Cl40 2.28", "Cl60": "Zn20 2.25, Zn15 2.26", "Cl59": "Zn15 2.27, Zn19 2.27", "Zn20": "Cl60 2.25, Cl47 2.27, Cl49 2.27, Cl46 2.28", "Zn11": "Cl43 2.25, Cl45 2.27, Cl52 2.28, Cl56 2.31", "Cl45": "Zn10 2.27, Zn11 2.27", "Zn14": "Cl48 2.27, Cl38 2.28, Cl61 2.30, Cl58 2.31", "Zn10": "Cl51 2.25, Cl32 2.26, Cl45 2.27, Cl33 2.27"}, "gap_eV": {"r²SCAN+rVV10": 3.81, "HSE06-D3(BJ)": 4.74}, "dipole_e_Å": 0.57}]}, "run_times": ["r²SCAN+rVV10 relaxation in our DFT code, with the learned potential PET-MAD choosing the steps, 13 runs (69 to 80 atoms): 26 to 143 s each on 16 vCPUs (AMD EPYC, Intel Xeon).", "r²SCAN+rVV10 single point in our DFT code, with a search for lower electronic states, 13 runs (69 to 80 atoms): 45 to 229 s each on 16 vCPUs (AMD EPYC, AMD EPYC 9755, Intel Xeon, Intel Xeon 6975P-C).", "search for low forms with the learned potential PET-MAD and D3(BJ), 5 runs (69 to 80 atoms): 758 to 3,080 s each on 16 vCPUs (AMD EPYC, Intel Xeon).", "search for low forms with the learned potential PET-MAD and D3(BJ) (72 atoms): 1,075 s on 32 vCPUs (AMD EPYC).", "rev-vdW-DF2 single point in our DFT code, with a search for lower electronic states, 4 runs (69 to 80 atoms): 39 to 138 s each on 16 vCPUs (AMD EPYC, Intel Xeon).", "RPBE single point in our DFT code, with a search for lower electronic states, 4 runs (69 to 80 atoms): 20 to 68 s each on 16 vCPUs (AMD EPYC, Intel Xeon).", "HSE06-D3(BJ) single point in our DFT code, with a search for lower electronic states (72 atoms): 16 s on one H100.", "ωB97M-V single point in our DFT code, with a search for lower electronic states, 2 runs (69 to 72 atoms): 34 to 36 s each on one H200.", "HSE06-D3(BJ) single point in our DFT code, with a search for lower electronic states, 2 runs (69 to 80 atoms): 200 to 689 s each on 16 vCPUs (AMD EPYC, Intel Xeon).", "ωB97M-V single point in our DFT code, with a search for lower electronic states (80 atoms): 43 s on one H100.", "search for a molecule's low forms with the learned potential OrbMol-v2, 4 runs (2 to 11 atoms): 9 to 20 s each on 8 vCPUs (AMD EPYC, Intel Xeon).", "r²SCAN+rVV10 relaxation of a molecule in our DFT code, with the learned potential OrbMol-v2 choosing the steps, 4 runs (2 to 11 atoms): 13 to 30 s each on 16 vCPUs (AMD EPYC).", "r²SCAN+rVV10 single point of a molecule in our DFT code, with a search for lower electronic states, 4 runs (2 to 11 atoms): 37 to 180 s each on 8 vCPUs (AMD EPYC, Intel Xeon).", "rev-vdW-DF2 single point of a molecule in our DFT code, with a search for lower electronic states, 4 runs (2 to 11 atoms): 21 to 65 s each on 8 vCPUs (AMD EPYC, Intel Xeon).", "RPBE single point of a molecule in our DFT code, with a search for lower electronic states, 4 runs (2 to 11 atoms): 9 to 37 s each on 8 vCPUs (AMD EPYC, Intel Xeon).", "HSE06-D3(BJ) single point of a molecule in our DFT code, with a search for lower electronic states, 3 runs (2 to 10 atoms): 17 to 29 s each on 8 vCPUs (AMD EPYC).", "ωB97M-V single point of a molecule in our DFT code, with a search for lower electronic states, 3 runs (2 to 10 atoms): 60 to 83 s each on 8 vCPUs (AMD EPYC).", "ωB97M-V single point in our DFT code, with a search for lower electronic states (69 atoms): 724 s on 16 vCPUs (AMD EPYC).", "HSE06-D3(BJ) single point of a molecule in our DFT code, with a search for lower electronic states (11 atoms): 99 s on 16 vCPUs (Intel Xeon).", "ωB97M-V single point of a molecule in our DFT code, with a search for lower electronic states (11 atoms): 112 s on 16 vCPUs (AMD EPYC).", "HSE06-D3(BJ) single point in our DFT code, with a search for lower electronic states (69 atoms): 14 s on one H200.", "r²SCAN+rVV10 single point of the bulk crystal in our DFT code, with a search for lower electronic states (12 atoms): 8 s on 16 vCPUs (AMD EPYC).", "rev-vdW-DF2 single point of the bulk crystal in our DFT code, with a search for lower electronic states (12 atoms): 7 s on 16 vCPUs (AMD EPYC).", "RPBE single point of the bulk crystal in our DFT code, with a search for lower electronic states (12 atoms): 6 s on 16 vCPUs (AMD EPYC).", "HSE06-D3(BJ) single point of the bulk crystal in our DFT code, with a search for lower electronic states (12 atoms): 15 s on one H200.", "ωB97M-V single point of the bulk crystal in our DFT code, with a search for lower electronic states (12 atoms): 20 s on one H200."]}